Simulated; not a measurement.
{"formula": "Y3TeI7", "space_group": "P3m1", "property": "electric field gradients and quadrupole couplings", "method": {"name": "r²SCAN+rVV10", "program": "dft", "known_error": "In our tests on 74 crystals, 83 quadrupole couplings of various elements lay typically 10% from the measured ones, and within 25% four times in five, though small ones can be far off."}, "notes": ["The gradients are for atoms at rest. Vzz is the tensor's principal value of largest size. A coupling is the size of eQVzz/h, for the isotope's tabulated quadrupole moment Q (Stone, IAEA, INDC(NDS)-0833, 2021). A site's number counts its element's sites in the structure's order.", "Spin–orbit coupling is left out, which can move the gradients at and beside Te and I. In our tests it moved some heavy elements' by next to nothing, and Bi's in Bi₂Se₃ by over half.", "The remaining notes are on the crystal's structure and ground state.", "The gap of a halide in r²SCAN+rVV10 is typically 25 to 35% too narrow, by our tests.", "With spin–orbit coupling a gap in r²SCAN+rVV10 is usually too narrow, so it needn't be nearer the real one than the gap without."], "values": {"sites": {"Y": {"Vzz_1e21_V_per_m2": 0.25, "asymmetry": 0.05}, "Te": {"Vzz_1e21_V_per_m2": 1.86, "asymmetry": 0.0}, "I1": {"Vzz_1e21_V_per_m2": -2.67, "asymmetry": 0.0, "Vzz_axis": "along c", "isotope": "127I", "quadrupole_coupling_size_MHz": 44.4, "highest_NQR_line_MHz": 13.3}, "I2": {"Vzz_1e21_V_per_m2": -18.9, "asymmetry": 0.1, "Vzz_axis": "at 89° to its shortest bond (to Y)", "isotope": "127I", "quadrupole_coupling_size_MHz": 314, "highest_NQR_line_MHz": 94.1}, "I3": {"Vzz_1e21_V_per_m2": -19.4, "asymmetry": 0.17, "Vzz_axis": "at 89° to its shortest bond (to Y)", "isotope": "127I", "quadrupole_coupling_size_MHz": 322, "highest_NQR_line_MHz": 96.0}}}, "structure": {"cell": {"a": 8.638, "c": 6.915}, "sites": [["Y", "3d", 0.1609, 0.8391, 0], ["Te", "1a", 0, 0, 0.2528], ["I", "1b", "1/3", "2/3", 0.7359], ["I", "3d", 0.4988, 0.5012, 0.2417], ["I", "3d", 0.8335, 0.1665, 0.7407]], "relaxed_in": "r²SCAN+rVV10", "starting_structure": "a calculated one from the Alexandria database"}, "ground_state": {"method": "r²SCAN+rVV10", "program": "dft", "energy_above_hull_meV_per_atom": 18, "magnetic_order": "none"}, "notes_on_the_results": {"notes": ["By Löwdin's projections, I1's p orbital along the axis of Vzz holds 1.77 electrons, and the two across it 1.76 each on average; I2's p orbital along the axis of Vzz holds 1.86 electrons, and the two across it 1.73 each on average; I3's p orbital along the axis of Vzz holds 1.86 electrons, and the two across it 1.73 each on average. These counts move charge from anions to cations, so they compare only between sites with like neighbours, and to about 0.03 electron. In our tests an imbalance of under 0.2 electron followed the gradient poorly."]}, "run_times": {"this_property": ["r²SCAN+rVV10 single point with electric field gradients (11 atoms, 150 k-points): 39 s on 4 vCPUs (Intel Xeon).", "r²SCAN+rVV10 single point (11 atoms, 150 k-points): 60 s on 4 vCPUs (Intel Xeon).", "Together these used 6.6 vCPU-minutes."]}}